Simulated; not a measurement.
{"formula": "Ca3Rh4Sn4", "space_group": "I-43m", "property": "Mössbauer parameters", "of": {"nucleus": "119Sn"}, "method": {"name": "r²SCAN", "program": "dft", "known_error": "In our tests its isomer shifts missed 27 measured ones by 0.12 mm/s on average, and its splittings were typically a quarter off, and too large for tin(II)."}, "notes": ["The parameters are for atoms at rest. Velocities are for the γ ray of 23.87 keV. The splitting has the sign of eQVzz, for the excited level's tabulated quadrupole moment Q of −132 mb (Stone, IAEA, INDC(NDS)-0833, 2021).", "The isomer shift is against CaSnO₃ or SnO₂, from the density at the nucleus by a straight line that is fitted to the measured shifts of 27 sites. How well it ranks similar crystals hasn't been tested.", "Spin–orbit coupling is left out, which can move the gradients at and beside Sn. In our tests it moved some heavy elements' by next to nothing, and Bi's in Bi₂Se₃ by over half."], "structure": {"cell": {"a": 7.984}, "sites": [["Ca", "6b", 0, 0.5, 0.5], ["Rh", "8c", 0.1277, 0.1277, 0.1277], ["Sn", "8c", 0.3095, 0.3095, 0.3095]], "relaxed_in": "r²SCAN", "starting_structure": "a calculated one, made by putting other elements into a structure from the Materials Project or the Crystallography Open Database and relaxing it with the learned potential PET-OMat"}, "values": {"sites": {"Sn": {"isomer_shift_mm_per_s": 1.78, "quadrupole_splitting_mm_per_s": 1.67, "Vzz_1e21_V_per_m2": -20.2, "asymmetry": 0, "Vzz_axis": "along ⟨111⟩ (towards a neighbouring Rh)"}}}, "ground_state": {"method": "r²SCAN", "program": "dft", "energy_above_hull_meV_per_atom": 19, "magnetic_order": "none"}, "notes_on_the_results": {"notes": ["By Löwdin's projections, Sn's valence shell holds 1.41 s and 2.91 p electrons, of which the p orbital along the axis of Vzz holds 1.00 electrons, and the two across it 0.95 each on average. These counts move charge from anions to cations, so they compare only between sites with like neighbours, and to about 0.03 electron. In our tests an imbalance of under 0.2 electron followed the gradient poorly. In a few test crystals an s electron was worth about +3.6 mm/s of shift, and a p electron −0.4."]}, "run_times": {"this_property": ["r²SCAN single point with electric field gradients, 2 runs (11 atoms): 14 s (7×7×7 k-mesh) and 25 s (9×9×9 k-mesh) on 4 vCPUs (AMD EPYC).", "r²SCAN single point (11 atoms, 7×7×7 k-mesh): 24 s on 4 vCPUs (AMD EPYC).", "Together these used 4.2 vCPU-minutes."]}}